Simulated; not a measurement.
{"film": "amorphous In–Zn oxide (In:Zn = 1:2)", "defect": "one added H", "method": "Plane-wave PAW DFT in VASP 6.6.1, with the potentials In_d, Ga_d_GW, Zn, O and H, at 450 eV, in a periodic amorphous cell of about 72 metal atoms, made self-consistent at the one k-point (¼, ¼, ¼). Each run begins with a rough one in PBEsol, which in a charged cell gives a BRMIX warning, as it starts from neutral atoms. Every run is a single point at a structure that r²SCAN relaxed in our DFT code, in a cell that a learned potential had quenched. A defect's structure is a minimum from a search about one site. It needn't be the lowest there, nor its charge the stable one. The cell has one defect for about 100 O, and a uniform background cancels any charge. Its O are matched to the perfect film's by the least movement, which also names any vacant site, and a distance from the defect is from the nearest of that site and its H. r²SCAN and LAK are meta-GGAs, and HSE06 is a screened hybrid. A shift is a core electron's binding energy, as XPS sees it, less its element's mean in the perfect cell. An initial-state shift has no hole, and is that of the depth of r²SCAN's 1s level, for the metals too. A shift with the hole comes from the cost in total energy of taking an electron from one atom's O 1s, In 3d, Ga 2p or Zn 2p shell and out of the cell, while the valence electrons relax, without spin, and the atoms and the other core electrons are held. That cost less the 1s level's depth is set against its mean over eight O, or two atoms of that metal, drawn at random from the perfect cell, and the difference is added to the initial-state shift. A defect's cell is aligned with the perfect one on the levels of the half of the atoms that lie furthest from the defect. The atoms described are any hydroxyl's O, the nearest metal to any H on metal and, where electrons are trapped, the nearby metal or pair of metals whose spheres gain most s electrons in r²SCAN. Beside an H, those must also match the metals that hold the electrons in our DFT code. If that leaves no O or no metal, the most changed one is added, which is that within 4 Å whose 1s level the defect moves most, up or down. In, Ga and Zn count as bonded to O within 2.65, 2.35 and 2.5 Å, and to H within 2.45, 2.2 and 2.25, and H to O within 1.3.", "film's_making": "The film is modelled by 7 cubic, periodic and stoichiometric cells of 156 atoms, with no surface and no hydrogen of their own. A learned potential cooled each from a melt, at 10 K/ps from 1,900 to 700 K, at no pressure. 1 more of this film's cells was dropped for beginning to crystallise. r²SCAN relaxed the cells to zero pressure, though a cube keeps a shear stress of about 1 GPa, and aged them: it put a vacancy (neutral, and +2) or a proton at each O, or a hydride beside each metal atom, relaxed, undid that and relaxed again, and kept any form that was over 0.04 eV lower with no O–O or metal–metal bond. A wider search can still find lower ones. A sputtered or ALD film isn't made so, and its structure may differ.", "known_errors": "An initial-state shift can have the wrong sign beside a defect: in our first 450 or so defects, r²SCAN's hole added 0.4 to 1.0 eV at a hydroxyl, and took 0.3 to 1.0 eV from a metal with trapped electrons, 0.2 ± 0.1 from a hydride's metal and 0.1 ± 0.2 from an O beside a vacancy. Beside a charged defect that was alone, with no free carriers, the shifts would be roughly 0.2 eV higher for each positive charge and lower for each negative one, which can be 100% of them, and that isn't added. The few drawn atoms leave the zero of the shifts with a hole unsure by about 0.04 eV, or 8% of a shift of 0.5 eV. In five defects' cells, a cutoff of 600 eV or four k-points moved r²SCAN's shifts by at most 0.01 eV, or 2% of their mean size. Between gases, such shifts were within about 5% of those of PySCF with all electrons, though each metal had only two or three gases. No larger cell was tried, and no second code has repeated a film.", "lab_check": "Against hydroxyls' measured O 1s shifts in eight crystalline hydroxides and oxyhydroxides, r²SCAN's were 14% (0.16 eV) off on average, mostly too small, which passes our bar of 25%. LAK's and HSE06's were 12% off. In amorphous InGaZnO₄, ZnGa₂O₄ and ZnAl₂O₄, seven separations of O 1s from a metal's line, less the same in that metal's own oxide, were 92% (0.23 eV) off in r²SCAN, which misses that bar, though the sources themselves scatter by 0.1 to 0.3 eV. The shifts of metal–metal bonds in GaSe and InSe had the right sign and were 33% too small, but are too few for a test. No shift at a vacancy or a hydride was checked.", "series": "XPS shifts: added H atoms in amorphous In–Zn oxide (In:Zn = 1:2)", "cell": {"name": "cell 1, site 143", "atoms_with_no_defect": "In24 Zn48 O84", "side_Å": 12.46, "film's_density_g/cm³": 6.17}, "charge": "−1", "hydrogen_is": "H on metal", "atoms_within_4_Å_of_the_defect_or_described_below,_by_their_numbers_in_this_cell,_xyz_in_Å": "H 156: 0.00 0.00 0.00; Zn 29: 1.36 -0.78 -0.32; In 18: -1.11 0.72 -1.44; Zn 51: -0.96 1.63 1.37; O 90: -2.29 0.44 0.56; O 81: -0.25 2.42 -0.34; O 103: -1.66 -1.38 -1.43; O 155: 2.32 0.61 -1.25; O 143: 2.11 -0.91 1.51; Zn 67: -2.23 -1.59 0.37; O 145: 0.91 -2.70 -0.44; O 136: -0.04 0.90 2.89; O 110: -1.22 -2.09 1.90; In 5: 0.86 -2.57 1.80; In 16: 1.97 2.56 -0.45; Zn 25: 2.02 0.86 2.45; O 150: 0.00 1.36 -3.15; Zn 56: -0.99 -0.78 3.35; O 132: 1.93 2.60 1.60; In 3: -0.55 -3.02 -2.06; O 128: -3.18 0.76 -2.06", "about_this_form": ["This form came from a search for H on metal, which usually isn't the lowest at this charge: in r²SCAN a hydroxyl beside a metal–metal bond is often lower."], "atoms": [{"line": "O 1s of atom 128", "is": "the most changed O within 4 Å", "neighbours_(and_how_many_O_each_metal_has)": "Zn at 1.95 Å (4 O), Zn at 2.12 Å (5 O), In at 2.16 Å (5 O), In at 2.17 Å (5 O)", "from_the_defect_Å": 3.87, "in_the_perfect_film": "Zn at 1.96 Å (4 O), Zn at 2.00 Å (4 O), In at 2.13 Å (5 O), In at 2.23 Å (6 O)", "moved_from_there_Å": 0.16, "initial-state_shift_in_r²SCAN_eV": -0.23, "of_which_the_change_from_the_perfect_film_eV": -0.59, "shift_with_the_hole_eV": {"r²SCAN": -0.18, "LAK": -0.2, "HSE06": -0.18}}, {"line": "Zn 2p of atom 29", "is": "the nearest metal to an H on metal", "neighbours": "O at 1.93, 1.97 and 1.99 Å; H at 1.60 Å; nearest metal In at 2.82 Å", "from_the_defect_Å": 1.6, "in_the_perfect_film": "O at 1.93, 1.96, 1.99 and 2.04 Å; nearest metal Zn at 2.82 Å", "moved_from_there_Å": 0.22, "initial-state_shift_in_r²SCAN_eV": 0.42, "of_which_the_change_from_the_perfect_film_eV": 0.15, "shift_with_the_hole_eV": {"r²SCAN": 0.02, "LAK": -0.07, "HSE06": -0.02}}], "other_atoms_within_4_Å": {"columns": "the atom (and its neighbours), its distance from the defect in Å, its initial-state shift in r²SCAN, and the change in that from the perfect film, in eV", "rows": ["In 18 (5 O and 1 H, was 5 O) 1.96 0.11 -0.14", "Zn 51 (4 O) 2.33 -0.29 -0.15", "O 90 (In2Zn2) 2.39 -0.56 -0.29", "O 81 (In2Zn2) 2.46 -0.05 -0.29", "O 103 (In2Zn2) 2.58 -0.39 -0.51", "O 155 (InZn3) 2.71 0.21 -0.20", "O 143 (In2Zn2) 2.76 -0.15 0.06", "Zn 67 (5 O, was 4 O) 2.77 -0.28 -0.40", "O 145 (In2Zn2) 2.88 -0.25 0.29", "O 136 (InZn3) 3.02 -0.28 -0.07", "O 110 (InZn3) 3.08 -0.19 0.10", "In 5 (5 O) 3.25 -0.08 0.12", "In 16 (5 O) 3.26 0.11 -0.04", "Zn 25 (5 O) 3.29 -0.67 0.04", "O 150 (InZn3) 3.42 0.13 -0.07", "Zn 56 (4 O) 3.58 -0.39 0.02", "O 132 (InZn2) 3.61 -0.29 0.02", "In 3 (6 O) 3.70 -0.08 -0.25"]}, "initial-state_shifts_in_r²SCAN_of_the_cell's_84_O": {"mean_change_from_the_perfect_film_of_the_11_within_4_Å_eV": -0.14, "greatest_eV": {"here": 0.58, "at_the_same_sites_in_the_perfect_film": 0.64}, "number_over_+0.8_eV": {"here": 0, "at_the_same_sites_in_the_perfect_film": 0}}, "rough_addition_to_the_shifts_beside_the_defect_if_it_were_alone,_with_no_background_or_free_carriers,_as_a_point_charge_in_the_film's_calculated_static_permittivity_eV": -0.19, "mean_seconds_for_one_hole_on_16_vCPUs,_with_the_last_two_starting_from_r²SCAN's_orbitals": {"the start in PBEsol": 177, "r²SCAN": 286, "LAK": 374, "HSE06": 1874}, "run_times": ["r²SCAN ground state, with core levels and field gradients, in VASP, 2 runs (156 to 157 atoms): 559 to 585 s each on 16 vCPUs (AMD EPYC, Intel Xeon).", "single points with a core hole in r²SCAN, then LAK, then HSE06, in VASP, 2 runs (157 atoms): 2,678 to 2,745 s each on 16 vCPUs (AMD EPYC, Intel Xeon).", "LAK ground state, with core levels and field gradients, in VASP (157 atoms): 711 s on 16 vCPUs (AMD EPYC).", "HSE06 ground state, with core levels and field gradients, in VASP (157 atoms): 2,322 s on 16 vCPUs (Intel Xeon)."]}